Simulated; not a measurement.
{"property": "adsorption energy", "adsorbate": "Mo(C6H6)2", "adsorbate_name": "bis(benzene)molybdenum", "adsorbate_formula": "C12H12Mo", "surface": "bare β-Mo₂N(001)", "series": ["Adsorption of compounds of Mo on bare β-Mo₂N(001), changing the ligands"], "definition": "The energy of the slab with one adsorbate, less those of the relaxed clean slab and the free adsorbate, so that a negative one means binding. It has no zero-point, thermal or spin–orbit term.", "method": "Plane-wave PAW DFT, with a dipole correction and Gaussian smearing of 0.2 eV, extrapolated to none. r²SCAN+rVV10 relaxed the slabs at a cutoff of 570 eV with a shifted 2×2 mesh, and their energies are single points with a Γ-centred 3×3 mesh. rev-vdW-DF2 and vdW-DF2 each relaxed the lowest structure and its references again, with no search of its own (so a looser form may be lower in it) and with the slab scaled to its own lattice, at 510 eV (570 for vdW-DF2). The free adsorbate is in a box, at Γ with 0.01 eV of smearing, relaxed from a conformer that the learned potential OrbMol chose. The DFT code's cutoffs are the middle of a smooth edge, and its single points have its search for lower electronic states. The slab's runs have no spin, though r²SCAN+rVV10 would lower the clean one's free energy at this smearing by 0.04 eV by making it magnetic, which is probably an artefact.", "slab": "The slab was cut from the bulk crystal, with 4 atomic layers. The lowest 2 are held at the bulk's places. The best arrangements from annealing with the learned potential PET-MAD-S were at most 0.01 eV lower in DFT. Its cell has 64 Mo and 32 N, and one adsorbate on one side, which is 0.69 per nm².", "search": "The learned potential PET-MAD with D3 and another learned potential proposed poses from 240 starts and 48 further moves. DFT took a few steps in 14 trials, and went on to relax 2. The search was for the whole molecule, and didn't look for its reactions, whose products may lie much lower. A further search with PET-MAD, from 80 more starts, let the molecule's ligands slip on its metal, and DFT's trials include its best whole poses. Starts were put in contact, so a barrier may lie between the gas and a structure here.", "known_errors": "Against 5 measured energies of small molecules on RuO₂, IrO₂ and TiN, r²SCAN+rVV10 failed our check. It missed them by 0.47 eV on average (41% of their mean), mostly binding too strongly. The other methods' errors in the energies were 31% in rev-vdW-DF2, 17% in vdW-DF2 and 36% in RPBE. None of those adsorbates had Mo. Against the RPA on its own structures, on Cu, Ru, Mo and TiN, r²SCAN+rVV10 bound molecules more strongly by 0.42 eV on average (44%, in 38 cases), and atoms and radicals by 0.45 eV (12%, in 17). rev-vdW-DF2 did so by 21% and 13%. In 70 random cases, two searches that were at least as thorough as this one differed by over 0.05 eV in five (by up to 1.2 eV, or about 50%), and in a sixth only one of them found a minimum with the molecule whole. So a lower structure is missed in a few per cent or more. In 25 cases, 1.3 to 2 times the area moved the energy by 0.02 eV on average (1%), and 0.19 at most. On ten metallic faces two more held layers moved CO's and O's energies by 0.06 eV on average (2%), and by 0.13 at most.", "notes": ["A ligand has slipped or loosened, so that 8 of the molecule's 12 Mo–C bonds are still near a normal length.", "The energies here count from a higher, metastable form."], "doubts": ["Some of these results are doubtful; see the notes after them."], "adsorption_energy_eV": {"r²SCAN+rVV10": -3.89, "rev-vdW-DF2": -3.58, "vdW-DF2": -1.24}, "agreement": "The 3 functionals agree on the sign. They span 2.65 eV, or 68% of r²SCAN+rVV10's value.", "in_r²SCAN+rVV10": {"geometry": {"about": "A bond here is a distance within 0.4 Å of the sum of two covalent radii, or 0.3 Å with H.", "binding": "Its Mo is bonded to 1 N of the surface; 4 of its C are each bonded to 2 Mo of the surface; 4 of its C are each bonded to 1 Mo of the surface; 4 of its H are each bonded to 1 Mo of the surface. Within the adsorbate 4 Mo–C bonds opened.", "bonds_to_the_surface": {"adsorbate Mo (which had bonds to 12 C) to surface N (which had bonds to 5 Mo)": {"ang": [2.06], "bond_index_ICOBI": [0.49]}, "adsorbate C (which had bonds to 2 C, 1 H and 1 Mo) to surface Mo (which had 3 N among its neighbours)": {"ang": [2.26, 2.26, 2.27, 2.27, 2.41, 2.42], "bond_index_ICOBI": [0.43, 0.43, 0.38, 0.38, 0.29, 0.29]}, "adsorbate C (which had bonds to 2 C, 1 H and 1 Mo) to surface Mo (which had 2 N among its neighbours)": {"ang": [2.38, 2.38, 2.39, 2.39, 2.4, 2.4], "bond_index_ICOBI": [0.31, 0.31, 0.25, 0.25, 0.29, 0.29]}, "adsorbate H (which had bonds to 1 C) to surface Mo (which had 3 N among its neighbours)": {"ang": [2.08, 2.08], "bond_index_ICOBI": [0.09, 0.09]}, "adsorbate H (which had bonds to 1 C) to surface Mo (which had 2 N among its neighbours)": {"ang": [2.09, 2.09], "bond_index_ICOBI": [0.08, 0.08]}}, "height_of_its_lowest_C_over_the_outermost_Mo_and_N_ang": 1.57, "its_most_changed_bonds_free_and_adsorbed_ang": {"Mo–C": [[2.276, 3.229], [2.276, 3.229], [2.276, 3.227], [2.277, 3.226]], "C–C": [[1.417, 1.487], [1.417, 1.487], [1.417, 1.482], [1.417, 1.482]], "C–H": [[1.083, 1.142], [1.083, 1.142], [1.083, 1.136], [1.083, 1.136]]}, "largest_move_in_the_slab_but_for_H_ang": {"Mo": 0.26}, "shortest_distance_to_its_periodic_images_ang": 3.8}, "parts_of_the_energy_eV": {"straining_the_slab": 1.37, "straining_the_adsorbate": 7.74, "between_its_periodic_images_without_the_slab": 0.0, "joining_the_two_in_those_shapes": -13.0}, "rVV10's_term_within_the_whole_eV": -1.34, "bader_charges_e": {"net_on_the_adsorbate's_atoms": -1.5, "at_its_closest_bonds_before_and_after": {"adsorbate Mo (which had bonds to 12 C)": [1.01, 1.2], "surface N (which had bonds to 5 Mo)": [-1.52, -1.58], "adsorbate C (which had bonds to 2 C, 1 H and 1 Mo)": [-0.11, -0.28], "surface Mo (which had 3 N among its neighbours)": [0.94, 1.04]}}, "dipole_of_the_free_adsorbate_debye": 0.0, "work_function_clean_and_covered_eV": [3.79, 3.21], "d_band_centre_of_the_clean_site_from_the_fermi_level_eV": {"Mo": -0.35}, "other_relaxed_structures": [{"binding": "Its Mo is bonded to 2 Mo and 1 N of the surface; 4 of its C are each bonded to 1 Mo of the surface; 3 of its C are each bonded to 2 Mo of the surface; 3 of its H are each bonded to 1 Mo of the surface. Within the adsorbate 6 Mo–C bonds opened.", "closest_bonds": ["adsorbate Mo (which had bonds to 12 C) to surface Mo (which had 3 N among its neighbours), 2.61 Å", "adsorbate Mo (which had bonds to 12 C) to surface Mo (which had 2 N among its neighbours), 2.65 Å"], "energy_from_the_same_zero_eV": -3.76}], "structure": {"about": "In Å, from the slab's nearest atom, with z along the outward normal.", "cell_ang": [[12.014, 0.0, 0.0], [0.0, 12.014, 0.0], [0.0, 0.0, 27.0]], "adsorbate": ["Mo 0.00 0.00 2.06", "C -3.12 -0.73 1.68", "C -3.12 0.75 1.66", "C -1.98 1.39 2.36", "C -1.45 0.74 3.55", "C -1.47 -0.67 3.58", "C -2.04 -1.37 2.46", "H -4.13 -1.21 1.90", "H -4.09 1.24 1.98", "H -2.03 2.47 2.45", "H -1.15 1.33 4.40", "H -1.16 -1.21 4.47", "H -2.12 -2.45 2.60", "C 1.47 0.66 3.59", "C 1.45 -0.75 3.55", "C 1.98 -1.39 2.36", "C 3.11 -0.75 1.66", "C 3.12 0.73 1.68", "C 2.04 1.37 2.47", "H 1.16 1.20 4.47", "H 1.14 -1.34 4.40", "H 2.03 -2.48 2.44", "H 4.09 -1.24 1.98", "H 4.13 1.21 1.90", "H 2.12 2.45 2.60"], "nearest_atoms_of_the_slab": ["N 0.00 0.00 0.00", "Mo 4.39 -1.51 -0.06", "Mo -4.39 1.51 -0.06", "Mo -4.50 -1.45 -0.14", "Mo 4.50 1.45 -0.14", "Mo -1.73 -1.50 0.07", "Mo 1.73 1.50 0.08", "Mo 1.56 -1.45 0.00", "Mo -1.56 1.45 0.00", "N 3.02 -3.14 0.17", "N -3.02 3.14 0.18", "N -3.05 -3.15 0.24", "N 3.05 3.15 0.24", "N -6.01 0.00 0.13", "Mo 1.46 -4.54 -0.07", "Mo -1.46 4.54 -0.07", "Mo -1.48 -4.51 -0.15", "Mo 1.48 4.51 -0.15", "Mo 3.02 0.02 -1.86", "Mo -3.02 -0.02 -1.86", "Mo -4.55 -4.54 -0.06", "Mo 4.55 4.54 -0.06"]}}, "as_the_other_functionals_relaxed_it": {"rev-vdW-DF2": {"lattice_longer_by_percent": 0.3, "bond_from_its_Mo_to_N_ang": 2.05}, "vdW-DF2": {"lattice_longer_by_percent": 2.9, "binding": "Its Mo is bonded to 1 N of the surface; 4 of its C are each bonded to 2 Mo of the surface; 4 of its C are each bonded to 1 Mo of the surface. Within the adsorbate 4 Mo–C bonds opened.", "bond_from_its_Mo_to_N_ang": 2.08}}, "orbital_levels_from_the_vacuum_eV": {"about": "An empty level within 1.2 eV of the vacuum is left out.", "r²SCAN+rVV10": {"free_adsorbate": {"highest_filled": -3.15, "lowest_empty": -1.27}}}, "notes_on_the_results": {"doubts": ["It counts as whole, but has 4 Mo–C bonds stretched by over 18%, and so has gone part of the way to a reaction."]}, "runs_below": "They are those on the slab with its adsorbate, and any that ran out of memory. The references' had like inputs, and are left out with their warnings. The first steps were stopped after six on purpose, which the DFT code can call a failure.", "run_times": ["relaxations with a learned potential, and not DFT (121 atoms): 50 s on one shared H100.", "search for poses with the learned potential PET-MAD-S 1.6.0 and D3, 2 runs (121 atoms): 1,054 to 1,826 s each on 16 vCPUs (AMD EPYC, Intel Xeon).", "r²SCAN+rVV10 first steps from several poses in the DFT code, 4 runs (121 atoms): 1,029 to 3,185 s each on 8 vCPUs (AMD EPYC, Intel Xeon).", "r²SCAN+rVV10 relaxation, 2 runs (121 atoms): 208 to 3,158 s each on 8 vCPUs (AMD EPYC, Intel Xeon).", "r²SCAN+rVV10 single point, 2 runs (121 atoms): 344 to 567 s each on 16 vCPUs (AMD EPYC).", "rev-vdW-DF2 relaxation (121 atoms): 409 s on 8 vCPUs (Intel Xeon).", "rev-vdW-DF2 single point (121 atoms): 165 s on 16 vCPUs (Intel Xeon).", "vdW-DF2 relaxation (121 atoms): 442 s on 8 vCPUs (AMD EPYC).", "vdW-DF2 single point (121 atoms): 321 s on 16 vCPUs (Intel Xeon)."]}